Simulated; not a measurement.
{"formula": "VWSe2S2", "space_group": "P-6m2", "property": "electronic permittivity and Born charges", "method": {"name": "HSE06 perturbation theory, with the ions held, on the structure from r²SCAN+rVV10, in its magnetic order", "program": "dft", "known_error": "In our tests of HSE06 on 15 magnetic insulators, beside four in which it gave no value or didn't finish, the electronic permittivity was typically 6% from the measured one, and no crystal's mean error was much over 10%, except in two compounds of Eu, whose values were 20 and 51% too high, but no tested crystal was made of layers or chains."}, "notes": ["The indices and the reflectance, at normal incidence, hold well below the gap and above the vibrations, and the polarisability is by Clausius and Mossotti's relation. A single permittivity is a mean over directions, and the single index and the reflectance follow from the mean electronic permittivity. The principal indices are listed lowest first, and the birefringence is their spread.", "Tensors have x along a and y in the plane of a and b, and a Born tensor is that of the atom at its site's listed position, with a row for each direction of the field.", "The structure's stability wasn't tested in HSE06.", "The values leave out spin–orbit coupling.", "The remaining notes are on the crystal's structure and ground state.", "r²SCAN+rVV10 can choose the wrong magnetic order, or give one to a crystal that really has none."], "caution": "Some of these results are doubtful; see the notes after them.", "structure": {"cell": {"a": 3.238, "c": 12.707}, "sites": [["V", "1a", 0, 0, 0], ["W", "1d", "1/3", "2/3", 0.5], ["Se", "2h", "1/3", "2/3", 0.1265], ["S", "2g", 0, 0, 0.3788]], "relaxed_in": "r²SCAN+rVV10", "starting_structure": "a calculated one, made by putting other elements into a structure from the Materials Project or the Crystallography Open Database and relaxing it with the learned potential PET-OMat"}, "values": {"electronic_permittivity": 13.1, "refractive_index": 3.62, "principal_refractive_indices": [2.417, 4.089, 4.089], "birefringence": 1.673, "reflectance_below_the_gap": 0.321, "electronic_polarisability_Å3_per_formula_unit": 22.1, "electronic_permittivity_tensor": [[16.7, 0, 0], [0, 16.7, 0], [0, 0, 5.84]], "born_charges_e": [{"site": "V", "mean": 0.07, "tensor": [[0.04, 0, 0], [0, 0.04, 0], [0, 0, 0.13]]}, {"site": "W", "mean": -0.48, "tensor": [[-0.5, 0, 0], [0, -0.5, 0], [0, 0, -0.45]]}, {"site": "Se", "mean": -0.03, "tensor": [[-0.01, 0, 0], [0, -0.01, 0], [0, 0, -0.08]]}, {"site": "S", "mean": 0.23, "tensor": [[0.23, 0, 0], [0, 0.23, 0], [0, 0, 0.24]]}]}, "ground_state": {"method": "r²SCAN+rVV10", "program": "dft", "energy_above_hull_meV_per_atom": 21, "magnetic_order": "ferromagnetic", "kind_of_order_is_decided_in_this_method": false}, "notes_on_the_results": {"notes": ["Where the gap without exact exchange is narrow or closed, as it is here, HSE06's electronic permittivity can be far off.", "The remaining notes are on the crystal's structure and ground state.", "The magnetic order is undecided, since the lowest states are too close to rank with confidence.", "The V ions lie on a symmetry axis and, by a rough count from the net moment, may have their d level partly filled, and no run started from a Jahn–Teller distortion that alternates from ion to ion. So r²SCAN+rVV10 could have missed a gap that needs such a distortion, or an order of the orbitals or charges.", "Calculated moments can open a gap as narrow as this crystal's in one that is really a metal, as r²SCAN's do in TaSe₂, though a real gap may also be wider."]}, "run_times": {"this_property": ["HSE06 single point (6 atoms, 98 k-points, spin-polarised): 23 s on 16 vCPUs (AMD EPYC).", "HSE06 DFPT permittivity and Born charges with their ground state (6 atoms, 98 k-points, 576-point k-mesh for the field's response in a reduced basis, 2,904-point k-mesh for the sum of the electric susceptibility, 16-point k-mesh for the exact exchange in that response, spin-polarised): 19 min on 32 vCPUs (AMD EPYC).", "Together these used 10 vCPU-hours."]}}